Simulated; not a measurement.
{"formula": "MnCo2CuN", "space_group": "P4/mmm", "property": "orbital make-up of the electronic states", "method": {"name": "r²SCAN, with Löwdin's projections of the states", "program": "our DFT code", "known_error": "In our tests on 61 crystals, our DFT code and VASP agreed within 0.05 eV on a centre and 1 point on a share nine times in ten, but another choice of orbitals often changes a share by 10 to 60% of itself, and typically moves a centre by 0.1 eV, or by 0.3 for an early metal's d and 0.7 for a metal's p."}, "notes": ["Our DFT code projects the states on free atoms' orbitals, made orthogonal by Löwdin's method, and our own script averages over energy, so counts and shares are approximate.", "A shell's centre is the mean energy of the middle 80% of its filled states, over all its element's atoms, and its marks are the means around their 10% and 90% points. Its count includes its share of the bonds, so a formally empty shell has one too.", "What a shell has below the lowest energy that is counted, as in the 2s bands of N, O and F, is left out, so its count can be short.", "Energies are from the Fermi level, and states are counted down to −12 eV. A shell may have gaps between its marks, so its centre is a mean and needn't be a level. Weight in a distant band can pull a mark far out, and the centre too.", "Densities of states are of both spins, and are converged to about 5%, except beside narrow peaks and in dips. Those at the Fermi level are averaged over about 0.1 eV, so beside a steep edge they take in its tail.", "The rest of the states lies in shells that aren't named, such as most elements' outer s, or in no orbital, as between the atoms. Most metals' empty p shells aren't projected on, so their neighbours' counts and shares take in part of that weight.", "The remaining notes are on the crystal's structure and ground state.", "r²SCAN can give a metal moments that are too large, or that the real one lacks, and can choose the wrong order.", "r²SCAN puts the magnetic metals Cr, Fe and Co too low in energy beside many of their compounds, so this crystal's energy above the hull may be too high."], "values": {"filled_shells": {"Mn 3d": {"electrons_per_atom": 5.6, "centre_eV": -2.9, "lower_mark_eV": -5.6, "upper_mark_eV": -1.1}, "Co 3d": {"electrons_per_atom": 7.7, "centre_eV": -2.45, "lower_mark_eV": -5.2, "upper_mark_eV": -0.7}, "Cu 3d": {"electrons_per_atom": 9.7, "centre_eV": -2.97, "lower_mark_eV": -4.0, "upper_mark_eV": -1.8}, "N 2p": {"electrons_per_atom": 4.4, "centre_eV": -6.78, "lower_mark_eV": -8.4, "upper_mark_eV": -2.8}}, "states_at_the_fermi_level_per_eV_per_atom": 0.59, "mean_states_per_eV_per_atom_in_ranges_from_the_fermi_level": {"−1.5 to 0 eV": 0.84, "−0.3 to 0 eV": 0.57, "0 to 0.3 eV": 0.55, "0 to 1.5 eV": 0.59}, "shares_at_the_fermi_level_percent": {"Co 3d": 63, "Mn 3d": 14, "N 2p": 7, "Cu 3d": 5, "the rest": 11}, "states_at_the_fermi_level_per_eV_per_atom_of_its_element": {"Mn 3d": 0.41, "Co 3d": 0.92, "Cu 3d": 0.16, "N 2p": 0.21}}, "structure": {"cell": {"a": 3.728, "c": 3.893}, "sites": [["Mn", "1a", 0, 0, 0], ["Co", "2e", 0, 0.5, 0.5], ["Cu", "1c", 0.5, 0.5, 0], ["N", "1b", 0, 0, 0.5]], "relaxed_in": "r²SCAN", "starting_structure": "a calculated one from the Alexandria database"}, "ground_state": {"method": "r²SCAN", "program": "our DFT code", "energy_above_hull_meV_per_atom": 136, "magnetic_order": "ferromagnetic"}, "notes_on_the_results": {"notes": ["Within 1.5 eV of the Fermi level the density of states, per eV and atom and averaged over about 0.1 eV, is highest (1.71) at the lower end of that range. Within 1.5 eV of the Fermi level it is lowest (0.28) at +0.90 eV."]}, "run_times": {"this_property": ["Our DFT code, r²SCAN single point with density of states (5 atoms, 900 k-points, 5,508-point k-mesh for the density of states, spin-polarised): 21 s on 16 vCPUs (AMD EPYC)."]}}